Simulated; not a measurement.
{"formula": "Zr3PtC", "space_group": "Imma", "property": "orbital make-up of the electronic states", "method": {"name": "r²SCAN, with Löwdin's projections of the states", "program": "our DFT code", "known_error": "In our tests on 61 crystals, our DFT code and VASP agreed within 0.05 eV on a centre and 1 point on a share nine times in ten, but another choice of orbitals often changes a share by 10 to 60% of itself, and typically moves a centre by 0.1 eV, or by 0.3 for an early metal's d and 0.7 for a metal's p."}, "notes": ["Our DFT code projects the states on free atoms' orbitals, made orthogonal by Löwdin's method, and our own script averages over energy, so counts and shares are approximate.", "A shell's centre is the mean energy of the middle 80% of its filled states, over all its element's atoms, and its marks are the means around their 10% and 90% points. Its count includes its share of the bonds, so a formally empty shell has one too.", "Energies are from the Fermi level, and states are counted down to −12 eV, or −17 for Zr 4d and C 2p. A shell may have gaps between its marks, so its centre is a mean and needn't be a level. Weight in a distant band can pull a mark far out, and the centre too.", "Densities of states are of both spins, and are converged to about 5%, except beside narrow peaks and in dips. Those at the Fermi level are averaged over about 0.1 eV, so beside a steep edge they take in its tail.", "The rest of the states lies in shells that aren't named, such as most elements' outer s, or in no orbital, as between the atoms. Most metals' empty p shells aren't projected on, so their neighbours' counts and shares take in part of that weight.", "These states are calculated without spin–orbit coupling, which would split Pt 5d."], "caution": "The crystal's structure or ground state is in some doubt; see the notes after the results.", "values": {"filled_shells": {"Zr 4d": {"electrons_per_atom": 2.9, "centre_eV": -2.5, "lower_mark_eV": -5.8, "upper_mark_eV": -0.6}, "Pt 5d": {"electrons_per_atom": 8.8, "centre_eV": -3.92, "lower_mark_eV": -4.5, "upper_mark_eV": -3.0}, "C 2p": {"electrons_per_atom": 3.4, "centre_eV": -3.21, "lower_mark_eV": -4.8, "upper_mark_eV": -1.8}}, "states_at_the_fermi_level_per_eV_per_atom": 0.35, "mean_states_per_eV_per_atom_in_ranges_from_the_fermi_level": {"−1.5 to 0 eV": 0.64, "−0.3 to 0 eV": 0.33, "0 to 0.3 eV": 0.31, "0 to 1.5 eV": 0.68}, "shares_at_the_fermi_level_percent": {"Zr 4d": 79, "Pt 5d": 7, "C 2p": 2, "the rest": 12}, "states_at_the_fermi_level_per_eV_per_atom_of_its_element": {"Zr 4d": 0.47, "Pt 5d": 0.13, "C 2p": 0.038}}, "structure": {"cell": {"a": 6.383, "b": 8.949, "c": 6.304}, "sites": [["Zr", "4e", 0, 0.25, 0.1004], ["Zr", "8g", 0.25, 0.5542, 0.25], ["Pt", "4e", 0, 0.25, 0.5196], ["C", "4a", 0, 0, 0]], "relaxed_in": "r²SCAN", "starting_structure": "a calculated one from the Open Quantum Materials Database"}, "ground_state": {"method": "r²SCAN", "program": "our DFT code", "energy_above_hull_meV_per_atom": 17, "magnetic_order": "none"}, "notes_on_the_results": {"notes": ["Within 1.5 eV of the Fermi level the density of states, per eV and atom and averaged over about 0.1 eV, is highest (1.06) at −0.80 eV. It stays above half of that from −1.43 to −0.48 eV. Within 1.5 eV of the Fermi level it is lowest (0.30) at +0.20 eV.", "The remaining notes are on the crystal's structure and ground state.", "The crystal lies 17 meV per atom above another structure of this formula, one from Alexandria in space group Cmcm."]}, "run_times": {"this_property": ["Our DFT code, r²SCAN single point with density of states (10 atoms, 7×7×7 k-mesh, 13×13×13 k-mesh for the density of states): 42 s on 16 vCPUs (Intel Xeon)."]}}